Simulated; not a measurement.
{"formula": "C7H4N3OTl", "space_group": "P2_1/c", "property": "refractive index and optical absorption", "method": {"name": "r²SCAN+rVV10 by independent particles, moved to HSE06's gap, without excitons, local fields, phonons or spin–orbit coupling", "program": "dft", "known_error": "In our tests on 54 crystals with direct gaps over 1.2 eV, it missed the refractive index measured below the gap by 3% on average, while Abbe numbers were about a quarter too high, and absorption near the edge was often only half the measured."}, "notes": ["Local fields, which are strong in a molecule or a molecular ion, would lower the index most along its bonds, and can halve the birefringence, though they hardly changed a carbonate's. If p, d or f levels of Tl form a band edge, spin–orbit coupling mixes them, which can brighten a weak or forbidden transition, though not one that parity forbids, and can shrink the spread between polarisations.", "The onsets share the error of HSE06's gap. In our tests on 150 semiconductors to which it gave 1 to 4 eV, HSE06 missed the measured gap by 0.3 eV on average, and was up to about 1 eV too narrow in ionic ones.", "Coordinates of k are in the reciprocal axes of the conventional cell.", "The remaining notes are on the crystal's structure and ground state.", "The gap in r²SCAN+rVV10 is typically 20 to 30% too narrow, by our tests."], "structure": {"cell": {"a": 3.73, "b": 12.538, "c": 16.837, "beta": 102.28}, "sites": [["Tl", "4e", 0.2179, 0.0143, 0.1054], ["C", "4e", 0.0533, 0.2471, 0.7991], ["C", "4e", 0.0717, 0.5967, 0.1297], ["C", "4e", 0.0812, 0.1988, 0.3731], ["C", "4e", 0.1203, 0.7038, 0.2723], ["C", "4e", 0.2401, 0.5541, 0.204], ["C", "4e", 0.263, 0.2454, 0.4503], ["C", "4e", 0.2534, 0.192, 0.5245], ["O", "4e", 0.4045, 0.6262, 0.4763], ["N", "4e", 0.2654, 0.6055, 0.2746], ["N", "4e", 0.248, 0.1501, 0.5855], ["N", "4e", 0.4381, 0.1631, 0.9526], ["H", "4e", 0.0593, 0.55, 0.0751], ["H", "4e", 0.1691, 0.1682, 0.7972], ["H", "4e", 0.1451, 0.7561, 0.8303], ["H", "4e", 0.3595, 0.0252, 0.7062]], "relaxed_in": "r²SCAN+rVV10", "starting_structure": "a measured one from the Crystallography Open Database"}, "values": {"refractive_index_at_long_wavelengths": 1.97, "electronic_permittivity": 3.89, "refractive_index_at_589_nm": 2.1, "refractive_index_at_589_nm_by_polarisation": {"at 13° from a": 1.8, "along b": 2.23, "at 25° from c": 2.23}, "birefringence_at_long_wavelengths": 0.365, "birefringence_at_589_nm": 0.436, "abbe_number": 8.4, "onset_of_direct_absorption_at_1_per_μm_eV": 3.0, "onset_above_band_gap_eV": 0.08, "onset_of_direct_absorption_at_10_per_μm_eV": 3.03, "direct_absorption_at_589_nm_per_μm": 0, "efficiency_of_an_ideal_solar_cell_0.5_μm_thick_by_direct_absorption_percent": 4.4}, "ground_state": {"method": "r²SCAN+rVV10", "program": "dft", "energy_above_hull_meV_per_atom": 366, "magnetic_order": "none"}, "notes_on_the_results": {"notes": ["Every transition is moved up by 0.87 eV, which makes the least direct gap 3.00 eV, as in HSE06. The band gap in HSE06 is 2.92 eV, and without phonons nothing is absorbed between the two.", "The transition across r²SCAN+rVV10's least direct gap, at a point near k = (0.39, 0.4, −0.05), is weak: its Kane energy 2|p|²/m is 0.22 eV, as a mean over polarisations. Several states lie at each end, and the Kane energy is summed over those at one end. The first transition at that point whose mean Kane energy is 1 eV or more lies 0.61 eV higher. But absorption is strong just above that gap, so the transition across the least direct gap doesn't describe the edge.", "Some polarisation reaches 1 per μm at 3.00 eV, and at 3.28 eV all of them do, a spread of 0.28 eV. The first polarisation lies along b and the last along a, 90° apart.", "Up to 10 eV, the mean ε₂, smoothed by 0.1 eV, has 5 peaks, of which the lowest in energy and the most prominent are 5.1 at 3.8 eV, 2.8 at 5.0 eV, 5.0 at 6.3 eV and 2.9 at 9.0 eV.", "Sunlight (AM1.5G) offers 2.3 mA/cm² above the band gap of 2.92 eV, of which a film 500 nm thick on a mirror, with no reflection at its front, absorbs 1.8 by direct transitions. With only the radiative loss of a perfect absorber with that gap, a film's efficiency would be 4.4%.", "Spin–orbit coupling, which is left out, narrows the band gap by 0.06 eV, but hardly changes the least direct one."]}, "run_times": {"this_property": ["HSE06 single point with band energies (64 atoms, 12 k-points, bands at 8 k-points): 38 s on 32 vCPUs (AMD EPYC).", "r²SCAN+rVV10 single point with independent-particle optics (64 atoms, 24 k-points, 305 bands, k·p interpolation between the k-points): 49 s on 16 vCPUs (AMD EPYC).", "r²SCAN+rVV10 single point with independent-particle optics (64 atoms, 24 k-points, 1 k-point for the optics, 87 empty bands): 32 s on 16 vCPUs (AMD EPYC).", "Together these used 42 vCPU-minutes."]}}